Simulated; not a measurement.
{"subject": "α-Ga₂O₃ with Sn on 3.12% of the Ga sites (1.3×10²¹ cm⁻³)", "series": ["Dopants on 3.12% of the Ga sites of α-Ga₂O₃ (1.3×10²¹ cm⁻³)", "Sn on Ga in α-Ga₂O₃"], "host": {"name": "α-Ga₂O₃", "space_group": "R-3c", "conventional_vectors_ang": {"a": [4.986, 0.0, 0.0], "b": [-2.493, 4.318, 0.0], "c": [0.0, 0.0, 13.444]}, "about": "Its lattice was relaxed beforehand in our DFT code, with r²SCAN.", "conduction_edge_at": "Γ", "valence_edge_at": "0.45 of the way from Γ to X"}, "cell": {"about": "One neutral dopant in a periodic cell with the undoped lattice, so the dopants form an ordered array, all of them substitutional, with no pairs, clusters or compensating defects. It doesn't show whether so much can be dissolved, or how much of it would be active in a real sample. In particular, one neutral dopant can't form a negative DX centre by taking another's electron.", "formula": "Ga31O48Sn", "nearest_dopants_apart_ang": 10.0, "vectors_ang": [[4.986, 8.635, 0.0], [4.986, -8.635, 0.0], [-4.986, -2.878, -8.962]]}, "structure": {"method": "r²SCAN in VASP 6.6.1 (our patched build), on a k-mesh of 3×3×3, through Γ, with our own optimiser. PBEsol first relaxed 6 starts with no symmetry in a cell of 80 atoms: the dopant on its site, with its neighbours moved out or in, with a bond broken in either of two ways, and shaken. r²SCAN then relaxed the lowest few there, each with the symmetry that it nearly had, and the best once more with no symmetry and a bond stretched. A form with less symmetry is taken only if it's lower by about 0.03 eV. In r²SCAN, a dopant whose valence differs from the replaced atom's began with a moment, and unless one is given lost it, or was lower without it. A hybrid's own relaxation, which wasn't run, might trap a carrier that this leaves free.", "site": "Ga site, beside 6 O", "point_group": "3", "keeps_the_site's_symmetry": true, "dopant's_move_ang": 0.0, "bonds_ang": ["O 2.010", "O 2.010", "O 2.010", "O 2.113", "O 2.113", "O 2.113"], "the_replaced_atom's_bonds_ang": ["O 1.927", "O 1.927", "O 1.927", "O 2.071", "O 2.071", "O 2.071"], "atoms_near_the_dopant_ang": ["Sn 0.000 0.000 0.000", "O -1.821 0.118 -0.842", "O 1.013 1.518 -0.842", "O 0.809 -1.636 -0.842", "O -0.741 -1.353 1.444", "O -0.801 1.318 1.444", "O 1.542 0.034 1.444", "Ga 0.000 0.000 2.928", "Ga 2.559 1.483 0.607", "Ga -2.563 1.475 0.607", "Ga 0.005 -2.957 0.607", "O -1.501 -2.875 -0.818", "O -1.740 2.737 -0.818", "O 3.240 0.138 -0.818", "Ga -2.520 -1.476 -1.677", "Ga -0.018 2.920 -1.677", "Ga 2.538 -1.444 -1.677", "O 1.734 -0.125 -3.048", "O -0.759 1.564 -3.048", "O -0.975 -1.440 -3.048", "Ga -2.506 -1.448 2.252", "Ga -0.001 2.894 2.252", "Ga 2.507 -1.447 2.252", "Ga 2.505 1.455 -2.258", "Ga -2.512 1.442 -2.258", "Ga 0.008 -2.896 -2.258", "O -3.472 -0.005 1.422", "O 1.732 3.009 1.422", "O 1.740 -3.005 1.422", "Ga 0.000 0.000 -3.880", "O 0.988 -1.444 3.663", "O 0.756 1.577 3.663", "O -1.744 -0.134 3.663"]}, "lattice_strain": {"method": "r²SCAN in VASP 6.6.1 (our patched build): the doped cell's stress, less the undoped cell's and corrected for the plane waves' cutoff and the forces left on its atoms, over the host's stiffness. This is the strain that would free the cell, to first order, averaged over the dopant's orientations. It includes the free carriers' own effect. The bands below are at the undoped lattice, and the gap's further change is the undoped host's under this strain, in r²SCAN.", "known_error": "Against measured lattices, for 17 dopants in Si, Ge, diamond, GaAs, GaSb and two oxides, the median error in the strain over the dopants' density was 0.25 Å³, or 9%, with every sign right, which passed our check. In those oxides, Nb's in SrTiO₃ was 1% too large, and Sn's in In₂O₃ 37% too small. It has no layered host.", "mean_linear_strain_percent": 0.537, "by_axis_percent": {"across c": 0.568, "along c": 0.476}, "linear_strain_over_the_dopants'_density_ang3": 4.15, "gap's_further_change_eV": -0.182}, "bands": {"method": "Each method is a self-consistent run in VASP 6.6.1 (our patched build) on the structure above, with a Gaussian smearing of 0.08 eV and no spin–orbit coupling. Our own script unfolds its orbitals by projecting them on the host's Bloch states. A doped cell's band edge is where most of the weight of the host's edge state has gone, so the dopant's own states may lie in the gap beyond it. Where the dopant splits degenerate states, an edge or valley is the mean of those that fold onto one k-point of the cell. Changes are from the same cell with no dopant, and an edge's own shift is against the mean potential at the cores of the host's atoms beyond the dopant's neighbours. A share on an atom is that of the weight within all the atoms' spheres. Carriers count as free where over half of their orbital (or 35%, if that gives a whole number of them) lies on the host's few states nearest the edge, or nearly all on its nearest dozen, and the edge itself holds some. Two filled orbitals that share one such state evenly count as one. The plane waves reach 430 eV, with the PAW files Ga_d_GW, O_GW and Sn_d. The undoped host's Fermi surface for that many carriers comes from fine k-meshes of its primitive cell, in the same method, at 0 K, and gives the rigid bands' values. The unfolded band's shift and slope at one pair of k-points then give the values with the dopant, and those with the same carriers in a uniform background in its place. Those points lie away from the array's Bragg planes, on HSE06's surface for the nearest of 0.5, 1, 2 or 3 carriers in the cell. An ordered array also slows an orbital just by mixing in the host's states that it folds nearby, as a random alloy wouldn't. So the slope is divided by that which the same mixture of up to 14 of the nearest would have in the rigid bands. The Fermi level and the edges keep the array's repulsion between those states, except among nearly level ones, whose mean is taken. The optical mass is ne²/ε₀ωp², with ωp unscreened, so a measured plasma edge lies lower by about √ε∞. It has no enhancement by phonons. None of these functionals has the carriers' dynamical screening, which narrows a real doped crystal's gap, and only the hybrid has part of their exchange. The array folds host states near the conduction edge onto each other, and the dopant's self-consistent potential mixes them. The scattering potential is the root-mean-square matrix element between those that first become nearly level, about 1.31 eV from the edge and 0.70 Å⁻¹ apart, times the cell's volume. Where a second band is nearly level at the same wavevector, the mean includes the element with it too, which may be zero by symmetry. In the Born approximation the rate of scattering between them goes as its square. It isn't a mobility, and says nothing of scattering between other states. It's left out where the dopant mixes them strongly with further levels.", "known_error": "The masses missed our check against measured plasma energies: for 10 pairs of host and dopant, HSE06's median error was 32%, and the meta-GGAs' 19 to 34%. In HSE06, Mo in In₂O₃ got no mass, and counts as a miss. P in Ge was within 1%, Sn in In₂O₃ about 10% too light, C in GaAs 45% too heavy, and Nb in SrTiO₃ 65% too light. Two labs' masses for Al in ZnO themselves differ by a factor of 1.8. The rise of the absorption edge, or of the Fermi level over the valence edge, missed our check: for 10 donors in oxides and GaN, HSE06's was always above the measured one, by a median of 0.24 eV, or 82%, and the meta-GGAs' by 0.23 to 0.29 eV. It had the right order in 39 of the 41 pairs of one lab's samples that differ by over 0.05 eV. The gap's narrowing by carriers missed our check: for Si in β-Ga₂O₃ and Zn in GaAs, HSE06 gave only about 12% of that inferred from measurements, and the meta-GGAs about 5%. In our tests on F in ZnO and Al in Si, a cutoff of 620 eV with finer grids moved the meta-GGAs' change of gap, Fermi level and mass by at most 1%. For Al in 54 atoms of Si, a finer k-mesh moved HSE06's by 3%, 1% and under 1%. The array's shape matters. For 147 dopants in two shapes of cell, scaled to one concentration, r²SCAN's change of gap differed by a median of 0.012 eV (28% of it), and for one in ten by over 0.04 eV, or more than its own size. Between two shapes of cell, for 120 donors and acceptors in r²SCAN, the dopant's effect on the Fermi level differed by a median of 0.006 eV (2% of its depth), and for one in ten by over 0.04 eV (9%). Its effect on the mass differed by under 4% of the mass for nine in ten.", "HSE06, a screened hybrid": {"k_mesh": "2×2×2, shifted off Γ", "spin": "It was run without spin.", "outcome": "Each dopant gives 1 free electron to the host's conduction band, or 1.3×10²¹ cm⁻³.", "undoped_gap_eV": 4.616, "gap_change_eV": -0.192, "conduction_edge": {"shift_eV": -0.246, "weight_kept_percent": 98, "on_the_dopant_percent": 4.5}, "valence_edge": {"shift_eV": -0.055, "weight_kept_percent": 99, "on_the_dopant_percent": 0.2}, "free_electrons": {"with_the_dopant": {"fermi_level_above_the_conduction_edge_eV": 1.293, "fermi_level_above_the_valence_edge_eV": 5.717, "optical_mass_in_electron_masses": 0.418, "unscreened_plasma_energy_eV": 2.07}, "undoped_in_a_uniform_background": {"gap_change_eV": -0.138, "fermi_level_above_the_conduction_edge_eV": 1.335, "optical_mass_in_electron_masses": 0.411, "unscreened_plasma_energy_eV": 2.09}, "undoped_with_rigid_bands": {"fermi_level_above_the_conduction_edge_eV": 1.294, "optical_mass_in_electron_masses": 0.422, "optical_mass_by_axis": {"across c": 0.414, "along c": 0.439}, "unscreened_plasma_energy_eV": 2.06, "states_at_the_fermi_level_per_eV_cm3": 1.9e+21}}, "band_at_the_fermi_surface": {"slope_over_the_undoped_band's": 1.01, "with_only_the_seven_nearest_put_down_to_the_array": 1.0, "with_the_array's_own_slowing": 0.95, "weight_kept_percent": 92, "on_the_dopant_percent": 7.4, "mostly_in_its_shell": "s", "on_the_replaced_atom_when_undoped_percent": 1.6}, "scattering_potential_for_electrons_eV_ang3": 94.0}, "r²SCAN, a meta-GGA": {"k_mesh": "3×3×3, through Γ", "spin": "It was run without spin.", "outcome": "Each dopant gives 1 free electron to the host's conduction band, or 1.3×10²¹ cm⁻³.", "undoped_gap_eV": 3.513, "gap_change_eV": -0.068, "conduction_edge": {"shift_eV": -0.122, "weight_kept_percent": 99, "on_the_dopant_percent": 3.9}, "valence_edge": {"shift_eV": -0.054, "weight_kept_percent": 98, "on_the_dopant_percent": 0.1}, "free_electrons": {"with_the_dopant": {"fermi_level_above_the_conduction_edge_eV": 1.251, "fermi_level_above_the_valence_edge_eV": 4.696, "optical_mass_in_electron_masses": 0.444, "unscreened_plasma_energy_eV": 2.01}, "undoped_in_a_uniform_background": {"gap_change_eV": -0.018, "fermi_level_above_the_conduction_edge_eV": 1.284, "optical_mass_in_electron_masses": 0.437, "unscreened_plasma_energy_eV": 2.02}, "undoped_with_rigid_bands": {"fermi_level_above_the_conduction_edge_eV": 1.28, "optical_mass_in_electron_masses": 0.438, "optical_mass_by_axis": {"across c": 0.43, "along c": 0.454}, "unscreened_plasma_energy_eV": 2.02, "states_at_the_fermi_level_per_eV_cm3": 2e+21}, "rigid_bands'_change_with_spin_orbit_coupling": {"fermi_level's_depth_eV": 0.0, "optical_mass_percent": 0}}, "band_at_the_fermi_surface": {"slope_over_the_undoped_band's": 0.99, "with_only_the_seven_nearest_put_down_to_the_array": 0.98, "with_the_array's_own_slowing": 0.94, "weight_kept_percent": 93, "on_the_dopant_percent": 6.5, "mostly_in_its_shell": "s", "on_the_replaced_atom_when_undoped_percent": 1.6}, "scattering_potential_for_electrons_eV_ang3": 79.0}, "TASK, a meta-GGA made for band gaps": {"k_mesh": "3×3×3, through Γ", "spin": "It was run without spin.", "outcome": "Each dopant gives 1 free electron to the host's conduction band, or 1.3×10²¹ cm⁻³.", "undoped_gap_eV": 4.579, "gap_change_eV": -0.111, "conduction_edge": {"shift_eV": -0.165, "weight_kept_percent": 98, "on_the_dopant_percent": 4.7}, "valence_edge": {"shift_eV": -0.053, "weight_kept_percent": 98, "on_the_dopant_percent": 0.1}, "free_electrons": {"with_the_dopant": {"fermi_level_above_the_conduction_edge_eV": 1.154, "fermi_level_above_the_valence_edge_eV": 5.621, "optical_mass_in_electron_masses": 0.46, "unscreened_plasma_energy_eV": 1.97}, "undoped_in_a_uniform_background": {"gap_change_eV": -0.036, "fermi_level_above_the_conduction_edge_eV": 1.214, "optical_mass_in_electron_masses": 0.445, "unscreened_plasma_energy_eV": 2.0}, "undoped_with_rigid_bands": {"fermi_level_above_the_conduction_edge_eV": 1.208, "optical_mass_in_electron_masses": 0.446, "optical_mass_by_axis": {"across c": 0.438, "along c": 0.465}, "unscreened_plasma_energy_eV": 2.0, "states_at_the_fermi_level_per_eV_cm3": 2e+21}}, "band_at_the_fermi_surface": {"slope_over_the_undoped_band's": 0.97, "with_only_the_seven_nearest_put_down_to_the_array": 0.95, "with_the_array's_own_slowing": 0.88, "weight_kept_percent": 87, "on_the_dopant_percent": 9.4, "mostly_in_its_shell": "s", "on_the_replaced_atom_when_undoped_percent": 1.7}, "scattering_potential_for_electrons_eV_ang3": 110.0}, "LAK, a meta-GGA made for gaps and bonding": {"k_mesh": "3×3×3, through Γ", "spin": "It was run without spin.", "outcome": "Each dopant gives 1 free electron to the host's conduction band, or 1.3×10²¹ cm⁻³.", "undoped_gap_eV": 3.834, "gap_change_eV": -0.06, "conduction_edge": {"shift_eV": -0.116, "weight_kept_percent": 99, "on_the_dopant_percent": 4.0}, "valence_edge": {"shift_eV": -0.056, "weight_kept_percent": 98, "on_the_dopant_percent": 0.1}, "free_electrons": {"with_the_dopant": {"fermi_level_above_the_conduction_edge_eV": 1.231, "fermi_level_above_the_valence_edge_eV": 5.005, "optical_mass_in_electron_masses": 0.443, "unscreened_plasma_energy_eV": 2.01}, "undoped_in_a_uniform_background": {"gap_change_eV": -0.014, "fermi_level_above_the_conduction_edge_eV": 1.261, "optical_mass_in_electron_masses": 0.437, "unscreened_plasma_energy_eV": 2.02}, "undoped_with_rigid_bands": {"fermi_level_above_the_conduction_edge_eV": 1.258, "optical_mass_in_electron_masses": 0.438, "optical_mass_by_axis": {"across c": 0.43, "along c": 0.455}, "unscreened_plasma_energy_eV": 2.02, "states_at_the_fermi_level_per_eV_cm3": 2e+21}}, "band_at_the_fermi_surface": {"slope_over_the_undoped_band's": 0.99, "with_only_the_seven_nearest_put_down_to_the_array": 0.98, "with_the_array's_own_slowing": 0.94, "weight_kept_percent": 94, "on_the_dopant_percent": 6.4, "mostly_in_its_shell": "s", "on_the_replaced_atom_when_undoped_percent": 1.7}, "scattering_potential_for_electrons_eV_ang3": 75.0}, "agreement": "The methods agree on the number of free carriers. At the undoped lattice the gap narrows in HSE06, r²SCAN, TASK and LAK. Against the rigid bands', the optical mass changes by no more than 8% in HSE06, r²SCAN, TASK and LAK."}, "run_times": ["PBEsol relaxation of a doped cell in VASP, 6 runs (80 atoms): 218 to 881 s each on 8 vCPUs (AMD EPYC).", "r²SCAN relaxation of a doped cell in VASP, 2 runs (80 atoms): 1,895 to 4,876 s each on 32 vCPUs (AMD EPYC, Intel Xeon).", "r²SCAN bands of the doped cell in VASP (80 atoms): 694 s on 32 vCPUs (AMD EPYC).", "r²SCAN bands of the undoped cell in VASP (80 atoms): 609 s on 32 vCPUs (AMD EPYC).", "r²SCAN bands of the undoped cell with carriers in a uniform background in VASP (80 atoms): 519 s on 32 vCPUs (Intel Xeon).", "TASK bands of the doped cell in VASP (80 atoms): 390 s on 32 vCPUs (AMD EPYC).", "TASK bands of the undoped cell in VASP (80 atoms): 518 s on 32 vCPUs (AMD EPYC).", "TASK bands of the undoped cell with carriers in a uniform background in VASP (80 atoms): 908 s on 32 vCPUs (AMD EPYC).", "LAK bands of the doped cell in VASP (80 atoms): 839 s on 32 vCPUs (AMD EPYC).", "LAK bands of the undoped cell in VASP (80 atoms): 775 s on 32 vCPUs (Intel Xeon).", "LAK bands of the undoped cell with carriers in a uniform background in VASP (80 atoms): 551 s on 32 vCPUs (AMD EPYC).", "HSE06 bands of the doped cell in VASP (80 atoms): 7,986 s on 32 vCPUs (Intel Xeon).", "HSE06 bands of the undoped cell in VASP (80 atoms): 6,828 s on 32 vCPUs (AMD EPYC).", "HSE06 bands of the undoped cell with carriers in a uniform background in VASP (80 atoms): 6,782 s on 32 vCPUs (Intel Xeon).", "r²SCAN stress of the doped cell in VASP (80 atoms): 1,028 s on 16 vCPUs (AMD EPYC).", "r²SCAN stress of the undoped cell in VASP (80 atoms): 972 s on 16 vCPUs (AMD EPYC)."]}